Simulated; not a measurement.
{"formula": "LaRhPtAs2", "space_group": "P4/nmm", "property": "magnetic moments under pressure", "method": {"name": "r²SCAN, from cells of slightly less and more volume with the shape and atoms relaxed, at 0 K", "program": "dft", "known_error": "In our tests of r²SCAN on three strongly magnetic metals, the net moment's fall with pressure was within 12% of the measured one in two of them, but three times too small in YFe₂, and in 29 crystals whose d ln m/d ln V was 1 or more, another meta-GGA found no magnetic order in half, and typically differed by a factor of two in the rest."}, "notes": ["The values leave out spin–orbit coupling.", "The remaining notes are on the crystal's structure and ground state.", "The magnetic orders were compared without spin–orbit coupling, which is strong on Rh, and can change which is lowest.", "r²SCAN can give a metal moments that are too large, or that the real one lacks, and can choose the wrong order."], "caution": "The crystal's structure or ground state is in some doubt; see the notes after the results.", "values": {"log_moment_slope_with_log_volume": 1.76, "hydrostatic_bulk_modulus_GPa": 138}, "structure": {"origin_choice": 2, "cell": {"a": 4.378, "c": 10.049}, "sites": [["La", "2c", 0.25, 0.25, 0.2465], ["Pt", "2c", 0.25, 0.25, 0.6226], ["Rh", "2a", 0.75, 0.25, 0], ["As", "2b", 0.75, 0.25, 0.5], ["As", "2c", 0.25, 0.25, 0.8713]], "relaxed_in": "r²SCAN", "starting_structure": "a guess, made by putting other elements into a known structure and scaling its cell"}, "ground_state": {"method": "r²SCAN", "program": "dft", "energy_above_hull_meV_per_atom": 58, "magnetic_order": "antiferromagnetic", "kind_of_order_is_decided_in_this_method": false}, "notes_on_the_results": {"notes": ["With 2% less and more volume (steps of 0.02 in ln V), and the shape and atoms relaxed, in the same magnetic order, the pressure changes by +2.89 and −2.62 GPa, which is a bulk modulus of 138 GPa. Each 1% of volume changes a by 0.37% and c by 0.27%.", "The integral of the spin density's size, which is 0.11 μB per atom, changes by −3.52% when squeezed and by +3.50% when stretched, so d ln m/d ln V is 1.76.", "The remaining notes are on the crystal's structure and ground state.", "The magnetic order is undecided, since the lowest states are too close to rank with confidence."]}, "run_times": {"this_property": ["r²SCAN relaxation in a fixed cell, 5 runs (20 atoms, 256 k-points, spin-polarised): from 37 s (2 steps) to 1.8 min (4 steps) on 16 vCPUs, summing to 5.5 min."]}}